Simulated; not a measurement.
{"formula": "Ca3Ta2O8", "space_group": "Cmce", "property": "phonon spectrum", "method": {"name": "harmonic phonons by finite displacements in r²SCAN", "program": "The DFT code for the forces and phonopy 4.13 for the interpolation, with our own scripts for the force constants and sums", "known_error": "In our tests of r²SCAN on insulators without moments, the highest optical frequency at Γ, without any longitudinal shift, was typically 1.3% from the measured one (91 crystals) and the entropy at 298 K 1.2% (62), with nine in ten within about 6 and 4%, but one soft polar mode was 30% too low."}, "notes": ["The force constants are from frozen waves at 6 distinct wavevectors, on a superlattice that is at least 13 Å across.", "The LO–TO splitting is from Born charges and ε∞ found by perturbation theory with r²SCAN.", "The optical frequencies at Γ are without the shift of the longitudinal modes.", "The sums over the modes are given whether or not the crystal survives to each temperature, and leave out anharmonicity and thermal expansion.", "An instability between the calculated wavevectors could be missed, as could a weak one to a uniform strain.", "The Debye temperature is that of a Debye spectrum with the same mean frequency, and can lie far from the usual one, which rests on the sound waves.", "The dispersion's lines are in the reciprocal axes of the conventional cell, and run from Γ up to the wave that doubles the primitive cell. A point with * is interpolated, which is least sure for the lowest branches, and can make a real mode imaginary. At ζ = 0 the longitudinal modes have their shift for that direction.", "Wavevectors q are in the reciprocal axes of the conventional cell. After ≡ comes the shortest equivalent one.", "The values leave out spin–orbit coupling.", "The remaining notes are on the crystal's structure and ground state.", "In a wide-gap oxide of Ti, V, Nb, Ta, Mo or W, the gap in r²SCAN is typically 0 to 15% below the measured edge of absorption, by our tests."], "caution": "The crystal's structure or ground state is in some doubt; see the notes after the results.", "structure": {"cell": {"a": 6.791, "b": 12.611, "c": 9.216}, "sites": [["Ca", "4a", 0, 0, 0], ["Ca", "8e", 0.25, 0.142, 0.25], ["Ta", "8f", 0, 0.1148, 0.6179], ["O", "8f", 0, 0.0024, 0.252], ["O", "8f", 0, 0.2406, 0.7211], ["O", "16g", 0.2209, 0.114, 0.5015]], "relaxed_in": "r²SCAN", "starting_structure": "a calculated one from the Alexandria database"}, "values": {"has_imaginary_modes": false, "highest_frequency_cm-1": 874, "optical_frequencies_at_gamma_cm-1": [71, 75, 76, 80, 97, 105, 110, 117, 119, 122, 123, 129, 131, 143, 149, 155, 170, 194, 195, 195, 203, 203, 227, 227, 228, 238, 243, 254, 255, 258, 260, 264, 270, 275, 276, 278, 279, 286, 304, 308, 309, 311, 314, 332, 334, 353, 357, 357, 366, 378, 381, 388, 390, 394, 399, 404, 405, 425, 430, 645, 650, 652, 688, 715, 715, 732, 732, 734, 734, 760, 800, 853, 861, 862, 868], "highest_longitudinal_frequency_at_gamma_cm-1": 871, "frequencies_at_zone_boundary_cm-1": {"q = (0, 0, 1/2)": [42, 42, 50, 50, 75, 75, 83, 83, 101, 101, 105, 105, 110, 110, 136, 136, 144, 144, 171, 171, 187, 187, 207, 207, 225, 225, 232, 232, 241, 241, 255, 255, 263, 263, 270, 270, 273, 273, 278, 278, 283, 283, 316, 316, 324, 324, 333, 333, 358, 358, 370, 370, 383, 383, 390, 390, 394, 394, 409, 409, 427, 427, 650, 650, 687, 687, 718, 718, 732, 732, 742, 742, 809, 809, 859, 859, 867, 867], "q = (1, 0, 0) ≡ (0, 1, 0)": [42, 65, 68, 78, 80, 82, 88, 95, 105, 107, 111, 117, 120, 131, 134, 142, 155, 156, 157, 173, 175, 190, 193, 212, 215, 218, 218, 222, 223, 237, 239, 241, 245, 260, 265, 268, 273, 290, 291, 300, 305, 307, 309, 315, 328, 329, 337, 337, 362, 362, 365, 365, 365, 373, 386, 393, 395, 396, 401, 428, 433, 439, 644, 652, 676, 697, 709, 722, 723, 726, 744, 759, 762, 838, 855, 860, 870, 874], "q = (1/2, 1/2, 0)": [68, 68, 70, 70, 77, 77, 97, 97, 104, 104, 110, 110, 122, 122, 149, 149, 165, 165, 178, 178, 184, 184, 198, 198, 216, 216, 235, 235, 244, 244, 254, 254, 259, 259, 271, 271, 273, 273, 289, 289, 291, 291, 303, 303, 321, 321, 335, 335, 348, 348, 361, 361, 373, 373, 387, 387, 390, 390, 423, 423, 428, 428, 655, 655, 663, 663, 717, 717, 733, 733, 764, 764, 805, 805, 859, 859, 864, 864], "q = (1/2, 1/2, 1/2)": [68, 68, 72, 72, 84, 84, 84, 84, 103, 103, 116, 116, 120, 120, 142, 142, 168, 168, 174, 174, 187, 187, 205, 205, 212, 212, 235, 235, 240, 240, 257, 257, 259, 259, 266, 266, 284, 284, 285, 285, 290, 290, 291, 291, 322, 322, 330, 330, 356, 356, 368, 368, 369, 369, 385, 385, 396, 396, 422, 422, 437, 437, 651, 651, 663, 663, 718, 718, 730, 730, 763, 763, 806, 806, 859, 859, 865, 865], "q = (1, 0, 1/2) ≡ (0, 1, 1/2)": [68, 68, 71, 71, 77, 77, 87, 87, 98, 98, 123, 123, 131, 131, 140, 140, 153, 153, 162, 162, 182, 182, 191, 191, 218, 218, 221, 221, 232, 232, 243, 243, 250, 250, 273, 273, 279, 279, 281, 281, 307, 307, 323, 323, 330, 330, 338, 338, 344, 344, 367, 367, 377, 377, 386, 386, 394, 394, 432, 432, 440, 440, 659, 659, 672, 672, 715, 715, 721, 721, 736, 736, 812, 812, 861, 861, 872, 872]}, "dispersion_cm-1": {"(ζ, 0, 0)": {"ζ = 0": [0, 0, 0, 71, 75, 76, 80, 97, 105, 110, 117, 119, 123, 123, 129, 131, 143, 149, 155, 177, 194, 195, 195, 203, 203, 227, 227, 228, 238, 250, 255, 258, 260, 264, 264, 270, 275, 276, 279, 286, 293, 304, 308, 309, 311, 314, 332, 352, 353, 357, 357, 366, 378, 381, 388, 394, 399, 404, 405, 425, 426, 430, 645, 650, 652, 688, 715, 732, 732, 734, 734, 760, 800, 824, 853, 861, 862, 868], "ζ = 1/2*": [61, 63, 71, 74, 79, 85, 90, 98, 102, 103, 104, 117, 118, 127, 134, 164, 168, 168, 179, 182, 183, 185, 186, 201, 206, 224, 232, 239, 240, 241, 248, 248, 259, 262, 267, 268, 277, 283, 284, 287, 298, 299, 300, 305, 319, 322, 330, 336, 346, 352, 359, 364, 373, 374, 387, 388, 388, 389, 420, 421, 427, 439, 649, 660, 660, 664, 713, 720, 724, 746, 762, 762, 800, 811, 858, 859, 862, 866], "ζ = 1": [42, 65, 68, 78, 80, 82, 88, 95, 105, 107, 111, 117, 120, 131, 134, 142, 155, 156, 157, 173, 175, 190, 193, 212, 215, 218, 218, 222, 223, 237, 239, 241, 245, 260, 265, 268, 273, 290, 291, 300, 305, 307, 309, 315, 328, 329, 337, 337, 362, 362, 365, 365, 365, 373, 386, 393, 395, 396, 401, 428, 433, 439, 644, 652, 676, 697, 709, 722, 723, 726, 744, 759, 762, 838, 855, 860, 870, 874]}, "(0, ζ, 0)": {"ζ = 0": [0, 0, 0, 71, 75, 76, 80, 97, 106, 110, 117, 119, 122, 123, 129, 131, 143, 149, 155, 170, 194, 195, 195, 203, 209, 227, 227, 228, 238, 243, 254, 258, 260, 262, 270, 274, 275, 276, 278, 279, 304, 308, 309, 311, 314, 332, 334, 334, 353, 357, 360, 366, 378, 381, 388, 390, 399, 403, 404, 405, 425, 430, 645, 652, 688, 715, 715, 732, 732, 734, 734, 736, 760, 837, 853, 861, 868, 871], "ζ = 1/2*": [26, 39, 66, 70, 76, 83, 88, 90, 100, 111, 116, 119, 121, 130, 135, 137, 139, 140, 172, 175, 182, 191, 191, 206, 207, 209, 228, 229, 238, 242, 246, 247, 257, 262, 263, 269, 274, 284, 287, 294, 302, 308, 310, 313, 318, 336, 336, 339, 351, 354, 362, 367, 376, 376, 387, 393, 395, 397, 402, 423, 426, 435, 645, 652, 682, 709, 711, 720, 727, 728, 741, 755, 759, 837, 854, 860, 869, 873], "ζ = 1": [42, 65, 68, 78, 80, 82, 88, 95, 105, 107, 111, 117, 120, 131, 134, 142, 155, 156, 157, 173, 175, 190, 193, 212, 215, 218, 218, 222, 223, 237, 239, 241, 245, 260, 265, 268, 273, 290, 291, 300, 305, 307, 309, 315, 328, 329, 337, 337, 362, 362, 365, 365, 365, 373, 386, 393, 395, 396, 401, 428, 433, 439, 644, 652, 676, 697, 709, 722, 723, 726, 744, 759, 762, 838, 855, 860, 870, 874]}, "(0, 0, ζ)": {"ζ = 0": [0, 0, 0, 71, 75, 76, 80, 97, 105, 110, 117, 119, 122, 125, 129, 131, 143, 149, 155, 170, 195, 195, 198, 203, 204, 227, 227, 228, 238, 243, 254, 255, 258, 260, 264, 275, 276, 278, 279, 284, 286, 304, 308, 309, 311, 328, 334, 353, 357, 357, 366, 377, 378, 381, 388, 390, 394, 399, 404, 405, 425, 430, 650, 652, 684, 688, 715, 715, 732, 734, 734, 760, 800, 814, 860, 861, 862, 868], "ζ = 1/4*": [21, 26, 45, 64, 67, 76, 77, 96, 103, 106, 112, 113, 115, 115, 129, 137, 141, 147, 173, 179, 180, 181, 204, 209, 217, 225, 228, 232, 239, 243, 248, 258, 261, 264, 266, 272, 272, 277, 280, 282, 285, 290, 311, 312, 324, 325, 335, 339, 354, 366, 366, 372, 377, 386, 389, 390, 394, 394, 406, 408, 426, 429, 650, 651, 685, 687, 716, 716, 733, 733, 735, 753, 804, 812, 859, 860, 865, 868], "ζ = 1/2": [42, 42, 50, 50, 75, 75, 83, 83, 101, 101, 105, 105, 110, 110, 136, 136, 144, 144, 171, 171, 187, 187, 207, 207, 225, 225, 232, 232, 241, 241, 255, 255, 263, 263, 270, 270, 273, 273, 278, 278, 283, 283, 316, 316, 324, 324, 333, 333, 358, 358, 370, 370, 383, 383, 390, 390, 394, 394, 409, 409, 427, 427, 650, 650, 687, 687, 718, 718, 732, 732, 742, 742, 809, 809, 859, 859, 867, 867]}}, "density_of_states": {"bin_width_cm-1": 50, "percent_of_modes": [1, 10, 10, 8, 11, 14, 9, 11, 6, 0, 0, 0, 1, 4, 6, 2, 2, 5]}, "mean_frequency_cm-1": 348, "mean_frequency_by_element_cm-1": {"Ca": 228, "Ta": 183, "O": 434}, "debye_temperature_of_the_mean_frequency_K": 667, "widest_gap_cm-1": 202, "branch_groups": [{"branches": 62, "range_cm-1": [0, 442], "kinetic_energy_percent": {"O": 54, "Ca": 29, "Ta": 17}}, {"branches": 12, "range_cm-1": [644, 838], "kinetic_energy_percent": {"O": 89, "Ta": 11}}, {"branches": 4, "range_cm-1": [853, 874], "kinetic_energy_percent": {"O": 99}}], "zero_point_energy_meV_per_atom": 64.7, "vibrational_free_energy_meV_per_atom": {"50 K": 64, "100 K": 62, "200 K": 52, "298 K": 34, "600 K": -59, "1000 K": -237}, "vibrational_entropy_J_per_K_mol_atoms": {"50 K": 1.7, "100 K": 5.8, "200 K": 14.4, "298 K": 21.4, "600 K": 36.4, "1000 K": 48.5}, "isochoric_heat_capacity_J_per_K_mol_atoms": {"50 K": 3.5, "100 K": 8.9, "200 K": 15.8, "298 K": 19.3, "600 K": 23.1, "1000 K": 24.2}, "isochoric_specific_heat_at_298_K_J_per_g_K": 0.411, "mean_on_site_force_constant_N_per_m": {"Ca": 142, "Ta": 793, "O": 229}, "rms_displacement_along_one_axis_at_298_K_Å": {"Ca": 0.086, "Ta": 0.073, "O": 0.097}, "rms_displacement_along_one_axis_at_0_K_Å": {"Ca": 0.047, "Ta": 0.03, "O": 0.06}, "rms_displacement_by_axis_at_298_K_Å": {"Ca": {"a": 0.077, "b": 0.094, "c": 0.086}, "Ta": {"a": 0.079, "b": 0.069, "c": 0.072}, "O": {"a": 0.096, "b": 0.098, "c": 0.098}}}, "ground_state": {"method": "r²SCAN", "program": "dft", "energy_above_hull_meV_per_atom": 95, "magnetic_order": "none"}, "notes_on_the_results": {"notes": ["The zone's boundary is listed only where a wave doubles the cell. The softest mode there has 60% of its kinetic energy on Ta, 21% on O and 20% on Ca, and moves the atoms mostly along b.", "The remaining notes are on the crystal's structure and ground state.", "Another structure of this formula, one from the Materials Project in space group I4_1/a, lies 70 meV per atom below the crystal."]}, "run_times": {"this_property": ["r²SCAN single point (26 atoms, 32 k-points): 22 s on 4 vCPUs (AMD EPYC).", "r²SCAN single point, 104 runs: from 9 s (26 atoms, 32 k-points) to 25 s (52 atoms, 16 k-points) on 16 vCPUs (AMD EPYC), summing to 30 min.", "r²SCAN DFPT permittivity and Born charges with their ground state (26 atoms, 24 k-points, further k-points of its own for the field's response): 20 s on 16 vCPUs (AMD EPYC).", "phonopy, phonon spectrum and thermal properties from given force constants (26 atoms): 6 s on 4 vCPUs (AMD EPYC).", "phonopy, phonon density of states from given force constants (26 atoms): 4 s on 4 vCPUs (AMD EPYC).", "phonopy, phonon dispersion from given force constants (26 atoms): 2 s on 4 vCPUs (AMD EPYC).", "Together these used 8.0 vCPU-hours."]}}